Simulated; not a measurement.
{"formula": "CrRh5Zn2", "space_group": "I4/mmm", "property": "optical response and colour of a metal", "method": {"name": "r²SCAN", "program": "dft", "known_error": "In our tests on 21 metals, its reflectance near 633 nm missed the measured one by 4 percentage points in the median, but by 19 to 28 in copper, TiN and AuAl₂, and in an earlier test by 38 in VN."}, "notes": ["The spectrum is that of independent particles, without local fields or spin–orbit coupling. The free electrons' damping isn't calculated, but taken as 0.1 eV. The transitions between bands are smeared by 0.1 eV, and their lifetimes, which would smooth peaks and dips, are left out.", "A reflectance is a flat surface's at normal incidence, and the colour is that of its mirror reflection in daylight. They and ε are means over polarisations. The film is free-standing and has that mean ε, and the sunlight is AM1.5G. The sphere is far smaller than the wavelength, and a value for a range is a mean over photon energy.", "These are the figures of the magnetic order that is given, and can change much with that order. The plasma energy and colour can be far off if the moments are false.", "The lowest plasmon is taken as the first energy at which ε₁ rises through zero with an ε₂ under 2, or under 5 if that zero is sharp. The strongest peak of energy loss can lie far higher. Over 8 eV ε₁ often grazes zero, so the plasmon can be many eV wide, and another zero could have counted. Its energy hasn't been tested against measurement.", "The remaining notes are on the crystal's structure and ground state.", "r²SCAN puts the magnetic metals Cr, Fe and Co too low in energy beside many of their compounds, so one that has been made can seem unstable, most of all where that element is among its competing phases.", "r²SCAN can give a metal moments that are too large, or that the real one lacks, and can choose the wrong order."], "structure": {"cell": {"a": 3.891, "c": 14.235}, "sites": [["Cr", "2a", 0, 0, 0], ["Rh", "2b", 0, 0, 0.5], ["Rh", "8g", 0, 0.5, 0.1257], ["Zn", "4e", 0, 0, 0.2495]], "relaxed_in": "r²SCAN", "starting_structure": "a calculated one from the Alexandria database"}, "values": {"unscreened_plasma_energy_of_free_electrons_eV": 4.53, "least_unscreened_plasma_energy_over_polarisations_eV": 4.01, "polarisation_of_plasmon_and_onset": "across c", "lowest_plasmon_eV": 21.7, "interband_onset_eV": null, "reflectance_percent": {"450 nm": 69, "550 nm": 69, "633 nm": 69, "650 nm": 69}, "permittivity_at_633_nm": {"ε1": -13, "ε2": 37}, "interband_ε2": {"0.5 eV": 98, "0.75 eV": 81, "1 eV": 65, "1.25 eV": 59, "1.5 eV": 47, "2 eV": 36, "3 eV": 17, "5 eV": 5.5}, "plasmonic_quality_−ε1/ε2_at_633_nm": 0.35, "colour_CIELAB": {"L*": 87, "a*": 0, "b*": 0, "C*": 0}, "sunlight_absorbed_by_an_opaque_piece_percent": 29, "daylight_through_a_10_nm_film_percent": 12, "width_of_hyperbolic_range_eV": 0.0, "absorption_of_a_small_sphere_in_water_um2_per_um3": {"400 to 700 nm": 9.2, "700 to 1350 nm": 2.8}, "mean_interband_ε2_from_800_to_2500_nm": 68}, "ground_state": {"method": "r²SCAN", "program": "dft", "energy_above_hull_meV_per_atom": 46, "magnetic_order": "ferromagnetic"}, "notes_on_the_results": {"notes": ["The free electrons' plasma energy is 4.53 eV (4.8 across c and 4.0 along c). The plasmon is given for light polarised across c, where the crystal conducts best. That polarisation's ε₁ first rises through zero at 10.13 eV, but with an ε₂ of 2.6 that is too damped to count as a plasmon. With such a loss a zero counts only if its width is under a fifth of its energy, and this one's width is 6.48 eV. The lowest zero that is sharp, or has little loss, is the plasmon at 21.70 eV.", "For light polarised across c, the ε₂ of the transitions between bands is already over 1 at 0.3 eV, the lowest energy that is looked at, so no onset is given. A clear window, in which it stays under 1 just above the plasmon, is looked for only where the plasmon lies under 5 eV.", "At 633 nm, depending on the polarisation, it reflects 67% across c and 74% along c, a contrast of 7 points.", "The absorption of a small sphere of it in water has no strong, clear peak between 0.5 and 5 eV, but rises to 95 μm² per μm³ by 5 eV. The sphere's plasmon needs ε₁ near −3.5 and a small ε₂.", "From 0.64 eV to 1.36 eV, ε₁ is negative for one polarisation and positive for another. But to count as hyperbolic it has to be larger in size than ε₂ in both, and no such range is 0.05 eV wide. Within that stretch it comes nearest at 1.26 eV, where ε is −15 + 54i across c and 22 + 74i along c."]}, "run_times": {"this_property": ["r²SCAN single point with independent-particle optics (8 atoms, 800 k-points, 400-point k-mesh for the optics, 130 bands, k·p interpolation between the k-points, spin-polarised): 2.8 min on 4 vCPUs (AMD EPYC)."]}}